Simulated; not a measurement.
{"formula": "GdAuSn", "space_group": "P6_3mc", "property": "Mössbauer parameters", "of": {"nucleus": "197Au"}, "method": {"name": "r²SCAN", "program": "dft", "known_error": "Those of linear gold(I) were 11 to 38% too small, and those of square-planar gold(III) up to 1.9 mm/s off, most of all where the measured one is near zero. These runs use the DFT code's usual PAW data, as the ground state did."}, "notes": ["The hyperfine field rests on the calculated magnetic order, leaves out its orbital and dipolar parts, which can be as large, and isn't given as a value. It has hardly been tested at this nucleus, and may be several times off.", "Spin–orbit coupling is left out, which can move the gradients at and beside Gd, Au and Sn. In our tests it moved some heavy elements' by next to nothing, and Bi's in Bi₂Se₃ by over half.", "The gradients are those of the magnetic state, whose order, uneven filling of the orbitals or slight distortion can give a site a gradient or an asymmetry that the structure's symmetry forbids.", "The line was fitted to shifts from −1.47 to +2.45 mm/s, so one outside that range may be further off.", "The remaining notes are on the crystal's structure and ground state.", "A real form can lie above another if it is made at high pressure or temperature. DFT can also misrank two forms, as r²SCAN puts rutile above anatase, and hcp Co above bcc.", "r²SCAN can choose the wrong magnetic order in a metal."], "caution": "The crystal's structure or ground state is in some doubt; see the notes after the results.", "structure": {"cell": {"a": 4.7, "c": 7.505}, "sites": [["Gd", "2a", 0, 0, 0], ["Au", "2b", "1/3", "2/3", 0.1755], ["Sn", "2b", "1/3", "2/3", 0.7754]], "relaxed_in": "r²SCAN", "starting_structure": "a calculated one from the Materials Project"}, "values": {"sites": {"Au": {"isomer_shift_mm_per_s": null, "quadrupole_splitting_mm_per_s": 0.47, "Vzz_1e21_V_per_m2": 4.43, "asymmetry": 0.0, "Vzz_axis": "along c (towards a neighbouring Sn)", "contact_hyperfine_field_T": null}}}, "ground_state": {"method": "r²SCAN", "program": "dft", "energy_above_hull_meV_per_atom": 33, "magnetic_order": "antiferromagnetic"}, "notes_on_the_results": {"notes": ["The parameters are for atoms at rest. Velocities are for the γ ray of 77.3 keV. The splitting has the sign of eQVzz, for the ground level's tabulated quadrupole moment Q of +547 mb (Stone, IAEA, INDC(NDS)-0833, 2021).", "At Au the isomer shift comes out as +3.24 mm/s.", "At Au the calculation gives a contact hyperfine field of size 3.3 T.", "By Löwdin's projections in the DFT code, Au's d orbitals hold 9.58 electrons, and dxy + dx²−y² − (dxz + dyz)/2 − dz² is −0.06, with z along the axis of Vzz. These counts move charge from anions to cations, so they compare only between sites with like neighbours, and to about 0.03 electron. A positive imbalance makes Vzz more positive, but uneven p orbitals, which aren't counted, often outweigh it.", "The isomer shift is against a source in Pt, from the density at the nucleus by a straight line that is fitted to the measured shifts of 12 sites. It misses those by nearly a fifth of their range, so the shift isn't given as a value.", "The remaining notes are on the crystal's structure and ground state.", "The crystal lies 33 meV per atom above another structure of this formula, one from the Materials Project in space group F-43m.", "A non-collinear magnetic order, of which none was calculated, is likely to be lower."]}, "run_times": {"this_property": ["r²SCAN single point with electric field gradients (12 atoms, 700 k-points, spin-polarised): 1.8 min on 16 vCPUs (Intel Xeon).", "r²SCAN single point with electric field gradients on a coarser k-mesh as a check (12 atoms, 320 k-points, spin-polarised): 40 s on 16 vCPUs (Intel Xeon).", "r²SCAN single point (12 atoms, 378 k-points, spin-polarised): 88 s on 16 vCPUs (AMD EPYC).", "Together these used 63 vCPU-minutes."]}}